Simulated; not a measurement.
{"formula": "Al(NH3)2Br3", "space_group": "C2/m", "property": "effective masses", "method": {"name": "r²SCAN+rVV10 without spin–orbit coupling or phonons, as the bare bands' conductivity masses, averaged over each edge's carriers at 300 K", "program": "The DFT code and BoltzTraP2 26.3.1", "known_error": "In our tests against HSE06 with spin–orbit coupling, r²SCAN's mean masses were 8% off for the electrons of 12 semiconductors and 13% off for the holes of nine, which were mostly too light."}, "notes": ["A carrier's mass is the harmonic mean over directions.", "The distance to the next band is the least at one k-point, among the states within 0.1 eV of the edge.", "Values are capped at 50 mₑ. A heavier mass is only rough, and the interpolation's noise can make it far too light.", "Coordinates of k are in the reciprocal axes of the conventional cell.", "The remaining notes are on the crystal's structure and ground state.", "The gap in r²SCAN+rVV10 is typically 20 to 30% too narrow, by our tests."], "caution": "The crystal's structure or ground state is in some doubt; see the notes after the results.", "values": {"electron_mass_mₑ": 0.39, "electron_masses_by_direction_mₑ": {"at 4° from the normal to the bc plane": 0.32, "along b": 0.35, "at 4° from c": 0.58}, "electron_density_of_states_mass_mₑ": 0.4, "effective_density_of_conduction_states_at_300_K_per_cm3": 6.2e+18, "conduction_bottom_at": "Γ", "distance_to_the_next_conduction_band_eV": 1.1, "hole_mass_mₑ": 2.5, "hole_masses_by_direction_mₑ": {"along b": 1.5, "normal to the bc plane": 1.8, "along c": "over 50"}, "hole_density_of_states_mass_mₑ": 5.2, "effective_density_of_valence_states_at_300_K_per_cm3": 3e+20, "valence_top_at": "zone-boundary point k = (0.5, 0.5, −0.5)", "distance_to_the_next_valence_band_eV": 0.57}, "structure": {"cell": {"a": 11.295, "b": 5.18, "c": 7.501, "beta": 130.97}, "sites": [["Al", "2a", 0, 0, 0], ["N", "4i", 0.007, 0, 0.744], ["H", "4i", 0.1024, 0, 0.419], ["H", "8j", 0.065, 0.1588, 0.7535], ["Br", "2b", 0, 0.5, 0], ["Br", "4i", 0.2894, 0, 0.2907]], "relaxed_in": "r²SCAN+rVV10", "starting_structure": "a calculated one, made by putting other elements into a structure from the Materials Project or the Crystallography Open Database and relaxing it with the learned potential PET-OMat"}, "ground_state": {"method": "r²SCAN+rVV10", "program": "dft", "energy_above_hull_meV_per_atom": 15, "magnetic_order": "none"}, "notes_on_the_results": {"notes": ["Holes, whose edge lies at the zone-boundary point k = (0.5, 0.5, −0.5): 1.54 mₑ along b, 1.79 normal to the bc plane and 64 along c, with a harmonic mean of 2.45. Their density-of-states mass, with all bands and valleys, is 5.24 mₑ. At the edge's own wavevector, the next band lies 0.91 eV lower. Among the states within 0.1 eV of the edge, that vertical distance falls to about 0.57 eV.", "The remaining notes are on the crystal's structure and ground state.", "The crystal lies 15 meV per atom above another structure of this formula, one built by analogy with a form of ScN₂H₆Br₃, in space group P-1."]}, "run_times": {"this_property": ["r²SCAN+rVV10 single point with band energies, 5 runs (12 atoms, 60 k-points): from 4 s (bands at 95 k-points) to 9 s (bands at 320 k-points) on 16 vCPUs (AMD EPYC), summing to 33 s.", "BoltzTraP2, band interpolation and Boltzmann transport (12 atoms, 2 bands, 601 irreducible k-points): 6 s on 4 vCPUs (Intel Xeon).", "Together these used 9.2 vCPU-minutes."]}}